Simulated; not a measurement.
{"formula": "LaPdBi", "space_group": "P6_3mc", "property": "relaxed structure and formation energy", "method": {"name": "r²SCAN+rVV10", "program": "dft"}, "notes": ["A learned potential took the relaxation's first steps, and DFT finished it. No distortion of lower symmetry was looked for, except any that an order of spins or orbitals brings, so the crystal may be unstable against one.", "The values with spin–orbit coupling rest on a further run, with no atom moved. All the others leave it out. In our tests on four compounds of Pb, formation energies lay 0.12 eV per atom below measured enthalpies on average without the coupling, and 0.03 below with it.", "The hull is built from a list of measured and predicted phases of these elements, in the same method. Most of those were relaxed by a learned potential and then loosely by DFT, which in a few left the potential's cell as it was.", "In our tests the cohesive energies of 22 transition metals missed by 0.4 eV per atom on average, and a compound carries its elements' errors in proportion.", "Without spin–orbit coupling, which lowers free atoms of Tl, Pb, Bi and Po, the cohesive energy is too high.", "The states at the Fermi level are averaged over about 0.1 eV.", "The formation energy is relative to double hcp La, fcc Pd (ferromagnetic in r²SCAN+rVV10, unlike the real metal; the moments lower that metal by about 10 meV per Pd atom) and rhombohedral Bi."], "values": {"formation_energy_eV_per_atom": -1.05, "energy_above_hull_meV_per_atom": 44, "cohesive_energy_eV_per_atom": 4.79, "band_gap_eV": 0.0, "states_at_fermi_level_per_eV_per_atom": 0.07, "unenhanced_sommerfeld_coefficient_mJ_per_K2_per_mol_of_atoms": 0.17, "density_g_per_cm3": 9.68, "volume_Å3_per_atom": 25.97, "magnetic_order": "none", "formation_energy_with_spin_orbit_eV_per_atom": -1.025, "band_gap_with_spin_orbit_eV": 0.0, "states_at_fermi_level_with_spin_orbit_per_eV_per_atom": 0.09, "dimensions_of_bonding": 3, "is_polar": true, "nearest_neighbours_Å": {"Pd–Bi": 2.82, "La–Pd": 3.11}, "neighbours": {"La": "6 Pd (3 at 3.11 and 3 at 3.72 Å), 6 Bi (3 at 3.30 and 3 at 3.48 Å) and 2 La at 4.00 Å", "Pd": "4 Bi (3 at 2.82 and 1 at 3.33 Å) and 6 La (3 at 3.11 and 3 at 3.72 Å)", "Bi": "4 Pd (3 at 2.82 and 1 at 3.33 Å) and 6 La (3 at 3.30 and 3 at 3.48 Å)"}, "lowest_mixture_of_other_formulas": [{"formula": "La3Pd3Bi4", "space_group": "I-43d", "share_of_atoms": 0.556, "formation_energy_eV_per_atom": -0.97, "structure_is_by_analogy": true}, {"formula": "LaBi", "space_group": "Fm-3m", "share_of_atoms": 0.222, "formation_energy_eV_per_atom": -1.305, "structure_is_from": "the Materials Project"}, {"formula": "LaPd3", "space_group": "Pm-3m", "share_of_atoms": 0.222, "formation_energy_eV_per_atom": -0.818, "structure_is_from": "the Materials Project"}], "energy_above_that_mixture_meV_per_atom": -40}, "measured": ["Measured on LaPdBi (F-43m): band gap 0.05 eV (polycrystal, Arrhenius slope of high-temperature resistivity).", "Measured on LaPdBi (F-43m): band gap 0.05 eV (polycrystal, thermal activation of resistivity above room temperature)."], "structure": {"cell": {"a": 4.741, "c": 8.004}, "sites": [["La", "2a", 0, 0, 0], ["Pd", "2b", "1/3", "2/3", 0.1846], ["Bi", "2b", "1/3", "2/3", 0.7687]], "relaxed_in": "r²SCAN+rVV10", "before_relaxation": {"source": "a calculated one from the Alexandria database", "space_group": "P6_3mc", "cell": {"a": 4.808, "c": 7.978}, "sites": [["La", "2a", 0, 0, 0], ["Pd", "2b", "1/3", "2/3", 0.1719], ["Bi", "2b", "1/3", "2/3", 0.7704]]}}, "notes_on_the_results": {"notes": ["The crystal lies 44 meV per atom above another structure of this formula, one from the Materials Project in space group F-43m. That structure has a formation energy of −1.094 eV per atom and 27.2 Å³ per atom, and is listed with 3 atoms in its primitive cell. On its own mesh of k-points, that structure's gap is 0.4 eV in r²SCAN+rVV10 (a full calculation, which looks between those k-points, may find it up to 1 eV narrower, or closed).", "No lower state came from starting with parallel spins.", "It has no gap, as the valence and conduction bands overlap, by at least 0.26 eV.", "With spin–orbit coupling it has no gap, as the valence and conduction bands overlap by at least 0.44 eV. Without it there is none, as they overlap by at least 0.26 eV. The two overlaps come from different k-points, so a change in them needn't all be the coupling's."], "on_the_method": {"known_error": "On compounds with a large volume per atom in our tests, it missed measured formation enthalpies by 0.06 eV per atom and volumes by 1.7% on average. Its competing phases and elements may have used any of our builds. Put on one zero, their energies agreed within 0.13 meV per atom in nine of ten, but about one magnetic run in fifty ended in another state."}}, "run_times": {"relaxation_and_ground_state": ["The learned potential PET-MAD, first guess at the structure, which DFT may not use (6 atoms): 7 s on 4 vCPUs (Intel Xeon).", "r²SCAN+rVV10 single point, 5 runs (6 atoms): from 9 s (75 k-points, spin-polarised) to 19 s (320 k-points, spin-polarised, light settings) on 4 vCPUs (Intel Xeon), summing to 75 s.", "r²SCAN+rVV10 relaxation (6 atoms, 320 k-points, 6 steps): 23 s on 4 vCPUs (Intel Xeon).", "r²SCAN+rVV10 single point with band energies, 2 runs (6 atoms, 405 k-points): 13 s (bands at 13 k-points) and 39 s (bands at 128 k-points) on 4 vCPUs (Intel Xeon).", "r²SCAN+rVV10 single point with band energies (6 atoms, 405 k-points, bands at 383 k-points): 8 s on 16 vCPUs (AMD EPYC).", "r²SCAN+rVV10 single point with density of states (6 atoms, 144 k-points, 1,152-point k-mesh for the density of states): 16 s on 4 vCPUs (Intel Xeon).", "r²SCAN+rVV10+SOC single point with density of states (6 atoms, 144 k-points, 1,152-point k-mesh for the density of states): 17 s on 16 vCPUs (Intel Xeon).", "r²SCAN+rVV10+SOC single point with band energies (6 atoms, 144 k-points, bands at 10 k-points): 15 s on 16 vCPUs (Intel Xeon).", "Together these used 22 vCPU-minutes."]}}